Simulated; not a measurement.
{"material": "amorphous Sn₈₀Ge₁₄Zn₆ oxide", "nominal_atomic_percent": {"Ge": 4.76, "O": 65.99, "Sn": 27.21, "Zn": 2.04}, "how_its_cells_were_made": "The learned potential PET-MAD-S 1.6 cooled 6 melts of about 100 atoms (starting temperature 3200 to 3600 K) at 70 to 78 K/ps, with its pressure corrected to DFT's, to 45% of their starting temperature, and then to 300 K in a few ps. VASP, in r²SCAN+rVV10 without spin, then relaxed each glass's atoms and volume at 0 K. Springs kept the hot anions from pairing. So fast a quench leaves more disorder than a real glass has, and the composition may really crystallise or unmix.", "cell": "Number 6 of 6. One cell's values scatter about the glass's.", "atoms_in_the_cell": {"Ge": 5, "O": 66, "Sn": 27, "Zn": 2}, "structure": {"method": "A learned potential's quench, last relaxed in r²SCAN+rVV10 by our DFT code.", "cubic_cell_side_angstrom": 11.01, "positions_angstrom": {"Ge": [[8.33, 7.43, 1.54], [3.05, 7.7, 5.54], [5.38, 10.4, 10.81], [0.7, 4.18, 3.34], [4.13, 0.64, 7.93]], "O": [[10.43, 8.03, 8.13], [9.24, 5.62, 8.35], [2.1, 8.86, 1.55], [2.74, 1.71, 8.55], [6.44, 0.72, 0.36], [4.77, 9.69, 1.35], [8.74, 5.92, 2.39], [6.13, 1.6, 3.16], [7.29, 3.17, 1.01], [3.29, 5.88, 5.68], [4.73, 4.17, 1.9], [5.77, 5.09, 9.88], [3.94, 9.95, 7.65], [9.63, 8.35, 0.61], [0.38, 10.86, 0.97], [9.23, 1.61, 1.9], [6.31, 10.75, 6.62], [3.81, 2.83, 4.2], [6.87, 8.22, 1.05], [4.05, 1.39, 6.28], [9.97, 1.45, 4.46], [9.84, 3.49, 10.56], [4.8, 7.9, 5.83], [0.26, 7.24, 2.74], [2.54, 8.31, 4.01], [3.63, 1.29, 1.49], [8.57, 8.14, 3.29], [5.79, 4.99, 4.93], [9.84, 10.5, 6.46], [6.68, 4.57, 7.29], [1.27, 0.24, 6.12], [1.4, 2.82, 6.13], [0.96, 10.2, 8.97], [4.1, 4.25, 7.75], [0.62, 4.3, 8.65], [9.15, 0.27, 10.26], [7.58, 8.52, 6.24], [2.17, 5.14, 3.44], [2.36, 5.68, 0.9], [10.74, 4.94, 4.54], [10.96, 4.22, 1.75], [9.34, 3.2, 6.58], [1.72, 0.16, 3.4], [2.66, 3.95, 10.15], [8.12, 6.32, 11.0], [1.14, 2.5, 3.41], [8.01, 7.83, 8.89], [4.09, 10.91, 4.17], [0.21, 6.3, 10.67], [4.7, 7.01, 0.09], [4.82, 2.88, 10.64], [5.56, 7.15, 8.11], [10.27, 10.1, 3.3], [7.09, 2.14, 5.49], [8.28, 3.68, 3.67], [8.43, 5.94, 5.54], [10.12, 7.98, 5.48], [7.8, 2.81, 9.16], [5.56, 1.51, 8.45], [10.61, 1.77, 8.35], [1.92, 8.13, 6.77], [5.96, 9.26, 9.63], [4.25, 6.61, 2.92], [3.93, 0.09, 10.06], [7.54, 10.83, 4.15], [1.1, 2.05, 10.89]], "Sn": [[10.99, 0.94, 2.71], [8.25, 1.83, 10.92], [5.9, 3.4, 8.79], [2.23, 3.53, 7.81], [8.85, 9.54, 4.86], [5.74, 9.03, 7.3], [2.53, 1.44, 4.9], [9.73, 6.56, 4.03], [0.55, 9.49, 7.16], [0.74, 4.42, 10.86], [10.62, 1.49, 6.36], [8.86, 7.23, 7.07], [5.68, 0.75, 5.07], [2.28, 6.97, 2.45], [4.14, 4.72, 3.8], [5.49, 2.31, 1.48], [0.05, 0.56, 9.98], [4.14, 5.08, 0.13], [7.68, 4.07, 5.55], [9.61, 3.65, 8.53], [8.11, 1.71, 3.65], [5.08, 5.79, 6.68], [6.43, 7.17, 10.04], [0.06, 9.03, 1.81], [3.06, 1.84, 10.6], [3.25, 10.42, 2.41], [9.68, 7.07, 9.83]], "Zn": [[5.23, 7.79, 1.86], [8.86, 4.16, 1.71]]}}, "density": {"method": "The volume that VASP's r²SCAN+rVV10 gave after the learned potential's quench.", "known_error": "It was 4% from the measured density (root mean square) in 45 oxide glasses and dense films.", "g_per_cm3": 5.92}, "thermal_conductivity": {"method": "Calculated by the harmonic theory of Allen and Feldman, in r²SCAN+rVV10 without spin, by our plane-wave PAW DFT code. That relaxed the cell's atoms again at its volume, to 0.003 eV/Å, and found its force constants by perturbation theory, at 500 eV and Γ. They were interpolated to 4×4×4 wavevectors, with the long-ranged forces of the Born charges. A mode's diffusivity sums its couplings to the others by the heat flux, and we gave that sum's delta function a Gaussian's standard deviation of 1.1 meV, which is four spacings of the lower half of the modes. The modes have Bose–Einstein statistics, and the structure is frozen at every temperature. Anharmonicity, the long free paths of sound waves, any electrons' heat and a film's interfaces are left out.", "known_error": "It usually reads low, and it failed its check on films. For about 55 bulk oxide glasses at room temperature, it gave a median 0.8 of the measured value, and 0.65 to 1.1 for eight in ten. About a quarter of those were measured as diffusivities, which we multiplied by our own heat capacities. For 19 oxide and nitride films the median was 0.8 too, but that range was 0.5 to 1.6, and it predicted the changes between one laboratory's films no better than assuming none. In–Zn and In–Ga–Zn oxides read 0.45 to 0.75, and no oxide of Hf or Zr could be checked. Other temperatures are nearly unchecked, and the cold values can be much lower still, as Si₃N₄'s was at 100 K.", "at_300_k_w_per_m_k": 0.727, "along_x_y_and_z_at_300_k_w_per_m_k": [0.725, 0.715, 0.741], "by_temperature_w_per_m_k": {"100 K": 0.401, "150 K": 0.53, "200 K": 0.62, "250 K": 0.682, "300 K": 0.727, "400 K": 0.782, "500 K": 0.813, "600 K": 0.831}}, "dielectric_response": {"method": "Perturbation theory in r²SCAN+rVV10 by our DFT code, on a shifted 2×2×2 mesh, with the ions' part from the harmonic modes at Γ. One soft mode can dominate that part in a cell.", "known_error": "These weren't themselves checked against measurements. In 356 oxide cells both constants were a median 2% above those of a method in VASP, whose static constant erred by about 25% against measured oxides. That one was 1.6 to 1.8 times too high for five of nine films with much La or Zr, and only 0.4 to 0.6 of the four highest measured constants, those of Nb₂O₅, SrTa₂O₆, LaLuO₃ and a bismuth borate.", "electronic_dielectric_constant": 3.94, "static_dielectric_constant": 15.0, "mean_born_charges_e": {"Ge": 3.55, "O": -2.0, "Sn": 4.08, "Zn": 2.24}}, "run_times": ["r²SCAN+rVV10 relaxation, perturbation theory with a field and Allen–Feldman sums in our DFT code (100 atoms): 725 s on 16 vCPUs (AMD EPYC)."]}